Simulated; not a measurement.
{"formula": "AgIn4SbSe8", "space_group": "R3m", "property": "optical response and colour of a metal", "method": {"name": "r²SCAN+rVV10", "program": "dft", "known_error": "In our tests on 21 metals, its reflectance near 633 nm missed the measured one by 4 percentage points in the median, but by 19 to 28 in copper, TiN and AuAl₂, and in an earlier test by 38 in VN."}, "notes": ["The spectrum is that of independent particles, without local fields or spin–orbit coupling. The free electrons' damping isn't calculated, but taken as 0.1 eV. The transitions between bands are smeared by 0.1 eV, and their lifetimes, which would smooth peaks and dips, are left out.", "A reflectance is a flat surface's at normal incidence, and the colour is that of its mirror reflection in daylight. They and ε are means over polarisations. The film is free-standing and has that mean ε, and the sunlight is AM1.5G. The sphere is far smaller than the wavelength, and a value for a range is a mean over photon energy.", "The remaining notes are on the crystal's structure and ground state.", "r²SCAN+rVV10 puts Cu's and Ag's filled d levels too high, so such a compound's gap is typically 0.6 to 1.1 eV too narrow, and can close."], "caution": "Some of these results are doubtful; see the notes after them.", "values": {"unscreened_plasma_energy_of_free_electrons_eV": null, "polarisation_of_plasmon_and_onset": "none, as they are those of the mean ε", "lowest_plasmon_eV": null, "interband_onset_eV": 1.28, "reflectance_percent": {"450 nm": 33, "550 nm": 34, "633 nm": 34, "650 nm": 33}, "permittivity_at_633_nm": {"ε1": 14, "ε2": 3.7}, "interband_ε2": {"0.5 eV": 0.23, "0.75 eV": 0.89, "1 eV": 0.8, "1.25 eV": 0.94, "1.5 eV": 1.8, "2 eV": 4.4, "3 eV": 8.6, "5 eV": 9.2}, "colour_CIELAB": {"L*": 65, "a*": 1, "b*": 1, "C*": 1}, "sunlight_absorbed_by_an_opaque_piece_percent": 68, "daylight_through_a_10_nm_film_percent": 47, "width_of_hyperbolic_range_eV": 0.0, "absorption_of_a_small_sphere_in_water_um2_per_um3": {"400 to 700 nm": 5.7, "700 to 1350 nm": 0.95}, "mean_interband_ε2_from_800_to_2500_nm": 0.97}, "structure": {"cell": {"a": 8.111, "c": 19.74}, "sites": [["Ag", "3a", 0, 0, 0], ["In", "3a", 0, 0, 0.2484], ["In", "9b", 0.1738, 0.8262, 0.4584], ["Sb", "3a", 0, 0, 0.6333], ["Se", "3a", 0, 0, 0.3844], ["Se", "3a", 0, 0, 0.8687], ["Se", "9b", 0.1594, 0.8406, 0.7139], ["Se", "9b", 0.1739, 0.8261, 0.2025]], "relaxed_in": "r²SCAN+rVV10", "starting_structure": "a calculated one from the Alexandria database"}, "ground_state": {"method": "r²SCAN+rVV10", "program": "dft", "energy_above_hull_meV_per_atom": 25, "magnetic_order": "none"}, "notes_on_the_results": {"notes": ["In this method it is a semimetal, whose few free carriers depend on how the Fermi level is smeared. Their plasma energy comes out about 0.8 eV, which is too rough to count as a value, and the plasmon gets none either.", "Up to 8 eV, the mean ε₂ of the transitions between bands has local peaks of 14 at 3.6 eV and 13 at 4.2 eV. It first reaches 1 at 1.28 eV.", "At 633 nm, depending on the polarisation, it reflects 35% across c and 32% along c, a contrast of 3 points.", "Between 0.5 and 5 eV, a small sphere of it in water absorbs with its most prominent peak at 2.52 eV, where its cross-section for each volume is 7.4 μm² per μm³ and ε is 10 + 7.0i. By 5 eV that cross-section has risen further, to 47. The sphere's plasmon needs ε₁ near −3.5 and a small ε₂.", "From 4.58 eV to 5.24 eV, ε₁ is negative for one polarisation and positive for another, and that is the widest of several such stretches. But to count as hyperbolic it has to be larger in size than ε₂ in both, and no such range is 0.05 eV wide. Within that stretch it comes nearest at 4.84 eV, where ε is 1.6 + 9.2i across c and −1.1 + 9.2i along c."]}, "run_times": {"this_property": ["r²SCAN+rVV10 single point with independent-particle optics (14 atoms, 196 k-points, 103 empty bands, k·p interpolation between the k-points): 51 min on 16 vCPUs (AMD EPYC)."]}}